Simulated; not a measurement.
{"formula": "Mg2VN3", "space_group": "Cmc2_1", "property": "orbital make-up of the electronic states", "method": {"name": "r²SCAN, with Löwdin's projections of the states", "program": "our DFT code", "known_error": "In our tests on 61 crystals, our DFT code and VASP agreed within 0.05 eV on a centre and 1 point on a share nine times in ten, but another choice of orbitals often changes a share by 10 to 60% of itself, and typically moves a centre by 0.1 eV, or by 0.3 for an early metal's d and 0.7 for a metal's p."}, "notes": ["Our DFT code projects the states on free atoms' orbitals, made orthogonal by Löwdin's method, and our own script averages over energy, so counts and shares are approximate.", "A shell's centre is the mean energy of the middle 80% of its filled states, over all its element's atoms, and its marks are the means around their 10% and 90% points. Its count includes its share of the bonds, so a formally empty shell has one too.", "What a shell has below the lowest energy that is counted, as in the 2s bands of N, O and F, is left out, so its count can be short.", "Energies are from the valence-band top, and states are counted down to −12 eV. A shell may have gaps between its marks, so its centre is a mean and needn't be a level. Weight in a distant band can pull a mark far out, and the centre too.", "The shares of the highest filled and the lowest empty state are means over any states that are degenerate with them. Those within 0.3 eV can differ, since a flatter band nearby can outweigh that state.", "The rest of the states lies in shells that aren't named, such as most elements' outer s, or in no orbital, as between the atoms. Most metals' empty p shells aren't projected on, so their neighbours' counts and shares take in part of that weight.", "The remaining notes are on the crystal's structure and ground state.", "The gap in r²SCAN is typically 20 to 30% too narrow, by our tests."], "values": {"filled_shells": {"V 3d": {"electrons_per_atom": 3.1, "centre_eV": -2.91, "lower_mark_eV": -4.1, "upper_mark_eV": -1.5}, "N 2p": {"electrons_per_atom": 4.5, "centre_eV": -2.13, "lower_mark_eV": -3.9, "upper_mark_eV": -0.6}}, "shares_within_0.3_eV_of_the_valence_band_top_percent": {"N 2p": 94, "V 3d": 2, "the rest": 3}, "shares_within_0.3_eV_of_the_conduction_band_bottom_percent": {"V 3d": 76, "N 2p": 15, "the rest": 9}, "shares_of_the_highest_filled_state_percent": {"N 2p": 94, "V 3d": 3, "the rest": 3}, "shares_of_the_lowest_empty_state_percent": {"V 3d": 76, "N 2p": 11, "the rest": 13}}, "structure": {"cell": {"a": 9.849, "b": 5.788, "c": 5.05}, "sites": [["Mg", "8b", 0.1648, 0.1661, 0], ["V", "4a", 0, 0.3361, 0.4943], ["N", "4a", 0, 0.3641, 0.1296], ["N", "8b", 0.1484, 0.1839, 0.5824]], "relaxed_in": "r²SCAN", "starting_structure": "a calculated one from the Materials Project"}, "ground_state": {"method": "r²SCAN", "program": "our DFT code", "energy_above_hull_meV_per_atom": 0, "magnetic_order": "none"}, "run_times": {"this_property": ["Our DFT code, r²SCAN single point with density of states (12 atoms, 5×5×5 k-mesh, 11×11×11 k-mesh for the density of states): 22 s on 16 vCPUs (AMD EPYC)."]}}